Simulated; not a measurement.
{"formula": "LiAg2CaBr6", "space_group": "P-1", "property": "effective masses", "method": {"name": "r²SCAN+rVV10 without spin–orbit coupling or phonons, as the bare bands' conductivity masses, averaged over each edge's carriers at 300 K", "program": "The DFT code and BoltzTraP2 26.3.1", "known_error": "Our tests don't cover masses that fail their checks, or that are from a gap under 0.1 eV."}, "notes": ["Carrier masses, by BoltzTraP2 on the DFT code's bands in r²SCAN+rVV10 without spin–orbit coupling, whose gap is 0.08 eV. They are averaged over the carriers in all of a band edge's valleys at 300 K, with one relaxation time. The figures in these notes are only a guide, and aren't given as values.", "Values are capped at 50 mₑ. A heavier mass is only rough, and the interpolation's noise can make it far too light.", "The remaining notes are on the crystal's structure and ground state.", "r²SCAN+rVV10 can choose the wrong magnetic order, or give one to a crystal that really has none."], "caution": "Some of these results are doubtful; see the notes after them.", "values": {"electron_mass_mₑ": null, "hole_mass_mₑ": null}, "structure": {"cell": {"a": 6.849, "b": 6.908, "c": 7.434, "alpha": 89.48, "beta": 116.95, "gamma": 117.81}, "sites": [["Li", "1a", 0, 0, 0], ["Ag", "2i", 0.3437, 0.1825, 0.521], ["Ca", "1g", 0, 0.5, 0.5], ["Br", "2i", 0.153, 0.389, 0.2354], ["Br", "2i", 0.1815, 0.2502, 0.7655], ["Br", "2i", 0.5046, 0.9144, 0.7359]], "relaxed_in": "r²SCAN+rVV10", "starting_structure": "a calculated one from the Alexandria database"}, "ground_state": {"method": "r²SCAN+rVV10", "program": "dft", "energy_above_hull_meV_per_atom": 40, "magnetic_order": "antiferromagnetic", "kind_of_order_is_decided_in_this_method": false}, "notes_on_the_results": {"notes": ["Electrons: 3.36 mₑ at 4° from [1−1−1], 4.29 at 18° from [01−1] and 110 at 25° from the normal to the bc plane, with a harmonic mean of 5.56. Their density-of-states mass, with all bands and valleys, is 8.10 mₑ. At the edge's own wavevector, the next band of its spin lies 4.70 eV higher. Among the states within 0.1 eV of the edge, that vertical distance falls to about 3.73 eV.", "Holes: 1.95 mₑ along c, 16.8 at 15° from [1−10] and 100 at 24° from the normal to the bc plane, with a harmonic mean of 5.15. Their density-of-states mass, with all bands and valleys, is 8.38 mₑ. At the edge's own wavevector, the next band of its spin lies 0.14 eV lower. Among the states within 0.1 eV of the edge, that vertical distance falls to about 0.09 eV.", "The magnetic cell is twice as large as the crystal's primitive cell. That folds the bands, so the next band can be the same one, brought from another wavevector.", "With a gap under 0.1 eV the masses are unsure, since a slight error in the levels could close it, or change a light mass greatly.", "The remaining notes are on the crystal's structure and ground state.", "The magnetic order is undecided, since the lowest states are too close to rank with confidence.", "In r²SCAN+rVV10, a gap as narrow as this crystal's is often half the real one, or less."]}, "run_times": {"this_property": ["r²SCAN+rVV10 single point with band energies, 6 runs (20 atoms, 196 k-points, spin-polarised): from 26 s (bands at 2 k-points) to 2.6 min (bands at 320 k-points) on 16 vCPUs, summing to 9.6 min.", "BoltzTraP2, band interpolation and Boltzmann transport (20 atoms, 12 bands, 567 irreducible k-points): 4 s on 4 vCPUs (AMD EPYC).", "Together these used 2.6 vCPU-hours."]}}